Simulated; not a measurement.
{"material": "amorphous Si₁O₁.₇₁N₀.₁₉ on SiGe₃", "family": "amorphous insulators on silicon, germanium and other cubic channels", "design": {"channel": "SiGe3", "host": "Si", "guest": null, "share": 0.1, "nitrogen": 0.1}, "what": "one periodic stack of amorphous Si₁O₁.₇₁N₀.₁₉ and SiGe₃(001), with two interfaces", "formula": "Ge64N10O97Si72", "method": "A stack is periodic, with two abrupt interfaces on SiGe₃(001), and has no native oxide, interlayer, hydrogen or fixed charge. The insulator has just enough extra anions to take the electrons of the faces' cut bonds. The channel is an unstrained, ordered cell of eight atoms, and not a random alloy. The insulator was melted and quenched between the faces by the learned potential PET-MAD, with every mass set to 25 u, under restraints that keep the channel whole, its back bonds free of anions, the anions apart and the film unpolarised. Then r²SCAN relaxed it for up to about eight steps at one k-point, with the channel's inner planes held, and lined up the two sides by the potentials at their atoms. The insulator's edges are medians over 6 cells of the glass alone, which PET-MAD quenched and r²SCAN relaxed. They are from PBE0 with 1/ε∞ of exact exchange, in one snapshot of PET-MAD's zero-point and 300 K vibrations. The channel's edges are HSE06's at r²SCAN's lattice, with the valence edge raised as spin–orbit coupling raises r²SCAN's. The code is our DFT code, but for the channel's lattice and spin–orbit shift and the glass's ε∞, which are VASP's.", "check_against_measurements": {"summary": "This method failed its check, against internal photoemission from one group on 12 channels and photoemission from seven groups on silicon. Between channels, a change in the insulator's conduction edge over the channel's valence edge was 0.68 eV off (root mean square), where 0.5 was allowed and predicting no change gives 0.70. A change of insulator was 0.69 eV off for electrons, against 0.64, and 0.87 for holes, against 0.92. Without silica, both were about twice as far off as predicting no change. Against internal photoemission, the conduction edges of insulators other than silica lay 0.5 eV too low on silicon, on average, and 0.5 eV too high on germanium. Barriers for holes were 0.7 eV too high on average, and Al₂O₃'s and HfO₂'s on silicon 0.9 to 2.3 eV too high. Nine of the alloy channels weren't compared, SiGe among them. The channel's gap, which the barrier for electrons subtracts, is unchecked, as are the density, the permittivity and the bonds.", "properties": {}}, "caveats": ["The potential feels no long-range field, and it sets where the ions near the interface end up, and so the interface's dipole. Melting eight pairs again in r²SCAN moved their mean barriers by up to 0.7 eV, and the standard errors leave that out.", "A stack has a gap if r²SCAN gives it over 0.3 eV at its one k-point. The others are averaged in, and the mean is unsound if they are the majority.", "By our own rule, a cell is partly crystallised if its cations' strongest Bragg peak is over half a perfect crystal's. Glassy ones have 0.15 to 0.4 of it, and some lie between.", "The hybrid's gaps of these glasses can miss those of real films by about 2 eV either way. Silica's is 9.9 eV against a measured 8.9 (Afanas'ev and Stesmans, 2000)."], "this_stack": {"electron_barrier_ev": 4.044, "hole_barrier_ev": 3.685, "r2scan_gap_at_one_k_point_ev": 0.435}, "mean_of_all_stacks": {"electron_barrier_ev": null, "hole_barrier_ev": null, "percent_with_a_gap": 30.0}, "partly_crystallised": false, "strongest_bragg_peak_of_the_cations": 0.256, "mean_atom_of_the_channel_faces": {"bonds_to_insulator_anions": 1.938, "bonds_to_insulator_cations": 0.062, "bonds_along_the_face": 0.0, "share_with_under_four_bonds": 0.125}, "largest_force_left_ev_angstrom": 0.082, "quench_ps": 13.8, "structure_from_learned_potential": {"lattice_angstrom": [[11.229, 0.0, 0.0], [0.0, 11.229, 0.0], [0.0, 0.0, 32.425]], "sites_fractional": [["Ge", 0.0094, 0.0078, 0.4341], ["Ge", 0.2133, 0.2487, 0.4432], ["Ge", 0.012, 0.5175, 0.4173], ["Ge", 0.2383, 0.7131, 0.4351], ["Ge", 0.4452, 0.022, 0.4333], ["Ge", 0.7909, 0.2344, 0.437], ["Ge", 0.554, 0.5311, 0.443], ["Ge", 0.7504, 0.758, 0.4192], ["Ge", 0.3522, 0.1545, 0.387], ["Ge", 0.3928, 0.6144, 0.3931], ["Ge", 0.8841, 0.1128, 0.3851], ["Ge", 0.8738, 0.6327, 0.377], ["Si", 0.1309, 0.3707, 0.3871], ["Si", 0.1363, 0.8726, 0.3943], ["Si", 0.652, 0.3816, 0.3969], ["Si", 0.6063, 0.8935, 0.3909], ["Si", 0.2468, 0.0014, 0.3481], ["Si", 0.2566, 0.5001, 0.3483], ["Si", 0.7424, 0.9989, 0.347], ["Si", 0.7485, 0.4949, 0.3452], ["Ge", 0.0034, 0.2495, 0.3454], ["Ge", 0.0122, 0.764, 0.3451], ["Ge", 0.5118, 0.2633, 0.3507], ["Ge", 0.4984, 0.7546, 0.3479], ["Ge", 0.1264, 0.1236, 0.303], ["Ge", 0.3736, 0.3764, 0.303], ["Ge", 0.1264, 0.6236, 0.303], ["Ge", 0.3736, 0.8764, 0.303], ["Ge", 0.6264, 0.1236, 0.303], ["Ge", 0.8736, 0.3764, 0.303], ["Ge", 0.6264, 0.6236, 0.303], ["Ge", 0.8736, 0.8764, 0.303], ["Ge", 0.0014, 0.9986, 0.2588], ["Ge", 0.2486, 0.2514, 0.2588], ["Ge", 0.0014, 0.4986, 0.2588], ["Ge", 0.2486, 0.7514, 0.2588], ["Ge", 0.5014, 0.9986, 0.2588], ["Ge", 0.7486, 0.2514, 0.2588], ["Ge", 0.5014, 0.4986, 0.2588], ["Ge", 0.7486, 0.7514, 0.2588], ["Ge", 0.3736, 0.1236, 0.2155], ["Ge", 0.3736, 0.6236, 0.2155], ["Ge", 0.8736, 0.1236, 0.2155], ["Ge", 0.8736, 0.6236, 0.2155], ["Si", 0.1264, 0.3764, 0.2155], ["Si", 0.1264, 0.8764, 0.2155], ["Si", 0.6264, 0.3764, 0.2155], ["Si", 0.6264, 0.8764, 0.2155], ["Si", 0.2486, 0.9986, 0.1732], ["Si", 0.2486, 0.4986, 0.1732], ["Si", 0.7486, 0.9986, 0.1732], ["Si", 0.7486, 0.4986, 0.1732], ["Ge", 0.0014, 0.2514, 0.1731], ["Ge", 0.0014, 0.7514, 0.1731], ["Ge", 0.5014, 0.2514, 0.1731], ["Ge", 0.5014, 0.7514, 0.1731], ["Ge", 0.1264, 0.1236, 0.1299], ["Ge", 0.3736, 0.3764, 0.1299], ["Ge", 0.1264, 0.6236, 0.1299], ["Ge", 0.3736, 0.8764, 0.1299], ["Ge", 0.6264, 0.1236, 0.1299], ["Ge", 0.8736, 0.3764, 0.1299], ["Ge", 0.6264, 0.6236, 0.1299], ["Ge", 0.8736, 0.8764, 0.1299], ["Ge", 0.007, 0.9897, 0.0863], ["Ge", 0.254, 0.2452, 0.0819], ["Ge", 0.0018, 0.5, 0.0867], ["Ge", 0.2526, 0.7462, 0.0856], ["Ge", 0.4945, 0.0053, 0.0846], ["Ge", 0.7601, 0.2447, 0.0875], ["Ge", 0.5072, 0.4961, 0.0861], ["Ge", 0.7489, 0.7526, 0.0835], ["Ge", 0.3698, 0.1112, 0.0311], ["Ge", 0.3764, 0.6116, 0.0428], ["Ge", 0.8861, 0.1183, 0.0438], ["Ge", 0.8806, 0.6242, 0.0403], ["Si", 0.1345, 0.3857, 0.0447], ["Si", 0.1564, 0.8995, 0.0436], ["Si", 0.652, 0.3846, 0.0478], ["Si", 0.6233, 0.8868, 0.0434], ["Si", 0.3186, 0.9708, 0.9686], ["Si", 0.2358, 0.5144, 0.9984], ["Si", 0.7384, 0.0223, 0.0032], ["Si", 0.7908, 0.4694, 0.9983], ["Ge", 0.004, 0.2661, 0.0049], ["Ge", 0.0538, 0.7341, 0.0147], ["Ge", 0.5394, 0.2458, 0.0092], ["Ge", 0.4771, 0.769, 0.0054], ["O", 0.6938, 0.7462, 0.6843], ["O", 0.1502, 0.8011, 0.5932], ["Si", 0.1817, 0.2585, 0.5414], ["O", 0.4279, 0.0729, 0.8503], ["O", 0.7227, 0.3358, 0.9059], ["Si", 0.0395, 0.2261, 0.8495], ["Si", 0.8295, 0.026, 0.6806], ["Si", 0.4373, 0.6238, 0.8752], ["O", 0.1074, 0.1862, 0.8077], ["O", 0.7506, 0.1277, 0.9137], ["O", 0.8254, 0.024, 0.6306], ["Si", 0.4286, 0.3966, 0.8343], ["Si", 0.6499, 0.4398, 0.7472], ["Si", 0.5087, 0.7786, 0.6097], ["Si", 0.9111, 0.5698, 0.6254], ["O", 0.8027, 0.6218, 0.5977], ["N", 0.5095, 0.5336, 0.8387], ["Si", 0.7807, 0.469, 0.909], ["O", 0.9696, 0.0292, 0.7696], ["O", 0.3919, 0.9366, 0.5328], ["Si", 0.4414, 0.94, 0.7518], ["O", 0.4296, 0.0686, 0.6254], ["Si", 0.1979, 0.8239, 0.7808], ["O", 0.1849, 0.0065, 0.952], ["O", 0.8395, 0.9779, 0.8755], ["O", 0.3566, 0.3778, 0.8773], ["Si", 0.5984, 0.1423, 0.495], ["Si", 0.2545, 0.7916, 0.6262], ["N", 0.5056, 0.8598, 0.6546], ["O", 0.0509, 0.3673, 0.8508], ["Si", 0.657, 0.5563, 0.8285], ["O", 0.8829, 0.361, 0.9876], ["O", 0.5078, 0.4265, 0.7423], ["N", 0.1368, 0.3644, 0.5776], ["O", 0.6967, 0.5496, 0.7207], ["O", 0.885, 0.6028, 0.6733], ["Si", 0.043, 0.324, 0.6206], ["Si", 0.5936, 0.325, 0.5625], ["Si", 0.2644, 0.3582, 0.6702], ["O", 0.5051, 0.2745, 0.8208], ["O", 0.5307, 0.8316, 0.7376], ["Si", 0.7575, 0.9747, 0.9169], ["N", 0.9476, 0.9995, 0.4863], ["Si", 0.7847, 0.652, 0.7049], ["O", 0.2469, 0.7022, 0.666], ["O", 0.4682, 0.129, 0.4743], ["Si", 0.337, 0.6047, 0.6855], ["O", 0.0472, 0.608, 0.8541], ["Si", 0.0436, 0.9821, 0.7286], ["O", 0.7314, 0.5472, 0.8714], ["O", 0.8641, 0.1129, 0.5552], ["O", 0.6867, 0.1283, 0.4561], ["Si", 0.6604, 0.7197, 0.5008], ["O", 0.1436, 0.6256, 0.9883], ["Si", 0.0558, 0.4961, 0.5768], ["O", 0.2953, 0.602, 0.8709], ["O", 0.2775, 0.7543, 0.487], ["O", 0.9409, 0.2668, 0.7575], ["O", 0.3363, 0.8461, 0.9927], ["O", 0.6422, 0.6209, 0.5357], ["O", 0.3292, 0.263, 0.6414], ["O", 0.0463, 0.0041, 0.5944], ["Si", 0.5336, 0.9152, 0.5337], ["O", 0.2363, 0.2989, 0.4956], ["O", 0.8824, 0.2388, 0.4825], ["O", 0.5782, 0.6538, 0.612], ["O", 0.6554, 0.1337, 0.9833], ["O", 0.3335, 0.8768, 0.7779], ["O", 0.1452, 0.6852, 0.7821], ["O", 0.7458, 0.5233, 0.9546], ["Si", 0.8145, 0.2264, 0.737], ["Si", 0.9034, 0.8503, 0.4979], ["O", 0.896, 0.1962, 0.8461], ["Si", 0.9262, 0.0815, 0.5995], ["O", 0.0881, 0.1448, 0.8872], ["O", 0.7138, 0.9841, 0.7084], ["O", 0.4426, 0.5561, 0.9196], ["Si", 0.08, 0.8943, 0.5643], ["O", 0.6365, 0.9126, 0.9046], ["Si", 0.2878, 0.8934, 0.5016], ["N", 0.4145, 0.966, 0.927], ["O", 0.044, 0.6129, 0.6083], ["O", 0.0682, 0.5534, 0.5318], ["O", 0.4937, 0.2439, 0.5819], ["O", 0.2984, 0.3369, 0.7185], ["O", 0.112, 0.1143, 0.725], ["Si", 0.6445, 0.2365, 0.9315], ["O", 0.9544, 0.8515, 0.5471], ["O", 0.3972, 0.0052, 0.7092], ["O", 0.1367, 0.8462, 0.8271], ["O", 0.5732, 0.3256, 0.9632], ["O", 0.6925, 0.4545, 0.7949], ["O", 0.7719, 0.8017, 0.5119], ["O", 0.4799, 0.7633, 0.877], ["Si", 0.8018, 0.765, 0.789], ["N", 0.1352, 0.5921, 0.447], ["N", 0.6507, 0.4329, 0.5858], ["O", 0.9492, 0.9494, 0.6929], ["O", 0.1572, 0.4734, 0.9104], ["Si", 0.4161, 0.0986, 0.8995], ["N", 0.9404, 0.4289, 0.6073], ["O", 0.1684, 0.9303, 0.5258], ["O", 0.854, 0.854, 0.4429], ["O", 0.9239, 0.4717, 0.9062], ["Si", 0.7927, 0.113, 0.8619], ["O", 0.4736, 0.6504, 0.6884], ["O", 0.623, 0.2705, 0.5177], ["O", 0.6659, 0.1169, 0.8404], ["O", 0.3119, 0.563, 0.7328], ["O", 0.0921, 0.2205, 0.9619], ["Si", 0.0367, 0.1606, 0.7656], ["O", 0.7469, 0.8984, 0.7845], ["O", 0.3198, 0.4867, 0.6571], ["Si", 0.3633, 0.4346, 0.7483], ["Si", 0.5318, 0.1302, 0.8202], ["Si", 0.3062, 0.4882, 0.9089], ["Si", 0.4013, 0.9694, 0.6604], ["O", 0.3348, 0.4114, 0.7961], ["Si", 0.3773, 0.1865, 0.6035], ["Si", 0.0334, 0.6034, 0.4874], ["O", 0.5387, 0.7657, 0.9555], ["O", 0.3019, 0.4485, 0.9615], ["Si", 0.1628, 0.138, 0.9297], ["O", 0.9938, 0.7389, 0.4853], ["O", 0.3144, 0.9567, 0.4565], ["Si", 0.0471, 0.4849, 0.88], ["O", 0.0666, 0.1804, 0.5295], ["O", 0.3005, 0.1701, 0.9174], ["N", 0.5393, 0.0361, 0.7768], ["O", 0.9813, 0.197, 0.6224], ["O", 0.5336, 0.1741, 0.909], ["O", 0.108, 0.1346, 0.444], ["Si", 0.9398, 0.1333, 0.512], ["O", 0.1216, 0.3477, 0.6624], ["O", 0.7197, 0.3281, 0.7282], ["O", 0.2791, 0.177, 0.5668], ["O", 0.6958, 0.6842, 0.8089], ["O", 0.6116, 0.0348, 0.5275], ["O", 0.8453, 0.7152, 0.7443], ["O", 0.5757, 0.8612, 0.5766], ["O", 0.8474, 0.1641, 0.6937], ["O", 0.9218, 0.7603, 0.8161], ["O", 0.7516, 0.132, 0.7677], ["Si", 0.0593, 0.7178, 0.8225], ["Si", 0.554, 0.77, 0.6928], ["Si", 0.5111, 0.8481, 0.916], ["N", 0.6664, 0.6523, 0.4532], ["Si", 0.6868, 0.0057, 0.7585], ["O", 0.1341, 0.8778, 0.7396], ["O", 0.9395, 0.5055, 0.4669], ["O", 0.2702, 0.9219, 0.6473], ["Si", 0.6705, 0.5785, 0.583], ["O", 0.3702, 0.7525, 0.5987], ["O", 0.5509, 0.8161, 0.4976], ["O", 0.7994, 0.9493, 0.9636]]}, "structure_after_r2scan": {"lattice_angstrom": [[11.229, 0.0, 0.0], [0.0, 11.229, 0.0], [0.0, 0.0, 32.425]], "sites_fractional": [["Ge", 0.005, 0.0098, 0.4346], ["Ge", 0.2078, 0.2494, 0.4422], ["Ge", 0.003, 0.5184, 0.4178], ["Ge", 0.2346, 0.708, 0.4357], ["Ge", 0.439, 0.0169, 0.4333], ["Ge", 0.7786, 0.2359, 0.4374], ["Ge", 0.5438, 0.5237, 0.4514], ["Ge", 0.7401, 0.7525, 0.4204], ["Ge", 0.3515, 0.1526, 0.3868], ["Ge", 0.3915, 0.6077, 0.3932], ["Ge", 0.876, 0.1137, 0.3851], ["Ge", 0.8677, 0.6339, 0.3774], ["Si", 0.1233, 0.3721, 0.3875], ["Si", 0.1312, 0.8716, 0.3943], ["Si", 0.6388, 0.3887, 0.396], ["Si", 0.6007, 0.8892, 0.3907], ["Si", 0.2445, 0.9999, 0.3483], ["Si", 0.2536, 0.4991, 0.3484], ["Si", 0.7382, 0.9957, 0.3474], ["Si", 0.7464, 0.4934, 0.345], ["Ge", 0.0003, 0.247, 0.3457], ["Ge", 0.0101, 0.7618, 0.3453], ["Ge", 0.5106, 0.2616, 0.3501], ["Ge", 0.4941, 0.7499, 0.3481], ["Ge", 0.1264, 0.1236, 0.303], ["Ge", 0.3736, 0.3764, 0.303], ["Ge", 0.1264, 0.6236, 0.303], ["Ge", 0.3736, 0.8764, 0.303], ["Ge", 0.6264, 0.1236, 0.303], ["Ge", 0.8736, 0.3764, 0.303], ["Ge", 0.6264, 0.6236, 0.303], ["Ge", 0.8736, 0.8764, 0.303], ["Ge", 0.0014, 0.9986, 0.2588], ["Ge", 0.2486, 0.2514, 0.2588], ["Ge", 0.0014, 0.4986, 0.2588], ["Ge", 0.2486, 0.7514, 0.2588], ["Ge", 0.5014, 0.9986, 0.2588], ["Ge", 0.7486, 0.2514, 0.2588], ["Ge", 0.5014, 0.4986, 0.2588], ["Ge", 0.7486, 0.7514, 0.2588], ["Ge", 0.3736, 0.1236, 0.2155], ["Ge", 0.3736, 0.6236, 0.2155], ["Ge", 0.8736, 0.1236, 0.2155], ["Ge", 0.8736, 0.6236, 0.2155], ["Si", 0.1264, 0.3764, 0.2155], ["Si", 0.1264, 0.8764, 0.2155], ["Si", 0.6264, 0.3764, 0.2155], ["Si", 0.6264, 0.8764, 0.2155], ["Si", 0.2486, 0.9986, 0.1732], ["Si", 0.2486, 0.4986, 0.1732], ["Si", 0.7486, 0.9986, 0.1732], ["Si", 0.7486, 0.4986, 0.1732], ["Ge", 0.0014, 0.2514, 0.1731], ["Ge", 0.0014, 0.7514, 0.1731], ["Ge", 0.5014, 0.2514, 0.1731], ["Ge", 0.5014, 0.7514, 0.1731], ["Ge", 0.1264, 0.1236, 0.1299], ["Ge", 0.3736, 0.3764, 0.1299], ["Ge", 0.1264, 0.6236, 0.1299], ["Ge", 0.3736, 0.8764, 0.1299], ["Ge", 0.6264, 0.1236, 0.1299], ["Ge", 0.8736, 0.3764, 0.1299], ["Ge", 0.6264, 0.6236, 0.1299], ["Ge", 0.8736, 0.8764, 0.1299], ["Ge", 0.0065, 0.9901, 0.0868], ["Ge", 0.2532, 0.2438, 0.0822], ["Ge", 0.001, 0.4998, 0.0866], ["Ge", 0.2542, 0.7451, 0.0854], ["Ge", 0.4953, 0.003, 0.0837], ["Ge", 0.7603, 0.244, 0.0873], ["Ge", 0.5072, 0.4959, 0.086], ["Ge", 0.7514, 0.7454, 0.0852], ["Ge", 0.3654, 0.1117, 0.0299], ["Ge", 0.376, 0.6104, 0.0412], ["Ge", 0.8831, 0.114, 0.0427], ["Ge", 0.8747, 0.6192, 0.0388], ["Si", 0.1303, 0.3815, 0.0448], ["Si", 0.1545, 0.8983, 0.0438], ["Si", 0.6473, 0.3799, 0.0469], ["Si", 0.6237, 0.872, 0.0455], ["Si", 0.3107, 0.9761, 0.9687], ["Si", 0.2303, 0.5121, 0.9993], ["Si", 0.7334, 0.0071, 0.0059], ["Si", 0.7821, 0.4636, 0.9966], ["Ge", 0.9966, 0.2664, 0.0047], ["Ge", 0.0525, 0.7302, 0.0184], ["Ge", 0.5448, 0.2315, 0.0087], ["Ge", 0.4734, 0.7713, 0.0039], ["O", 0.6756, 0.7471, 0.6841], ["O", 0.1362, 0.7995, 0.5915], ["Si", 0.1705, 0.2628, 0.5401], ["O", 0.4179, 0.076, 0.8485], ["O", 0.6998, 0.3585, 0.8942], ["Si", 0.0283, 0.2356, 0.8489], ["Si", 0.8158, 0.033, 0.6792], ["Si", 0.4245, 0.6333, 0.8759], ["O", 0.096, 0.1994, 0.8066], ["O", 0.734, 0.1461, 0.9123], ["O", 0.8157, 0.0268, 0.6293], ["Si", 0.4116, 0.4052, 0.8339], ["Si", 0.6305, 0.4423, 0.7476], ["Si", 0.4936, 0.7794, 0.6092], ["Si", 0.8917, 0.5686, 0.6236], ["O", 0.7855, 0.6235, 0.5957], ["N", 0.4933, 0.5416, 0.8388], ["Si", 0.7651, 0.4864, 0.9053], ["O", 0.9607, 0.0391, 0.7702], ["O", 0.3816, 0.9362, 0.5325], ["Si", 0.4271, 0.9451, 0.7509], ["O", 0.4072, 0.0629, 0.6236], ["Si", 0.1831, 0.8339, 0.78], ["O", 0.177, 0.0113, 0.9511], ["O", 0.8284, 0.9942, 0.8754], ["O", 0.3407, 0.3882, 0.8772], ["Si", 0.5835, 0.144, 0.496], ["Si", 0.2386, 0.7875, 0.625], ["N", 0.4882, 0.86, 0.6542], ["O", 0.0425, 0.3764, 0.8514], ["Si", 0.6393, 0.5672, 0.8271], ["O", 0.8781, 0.3603, 0.985], ["O", 0.4883, 0.4281, 0.743], ["N", 0.1238, 0.3679, 0.5764], ["O", 0.6765, 0.5504, 0.7202], ["O", 0.8626, 0.5979, 0.6716], ["Si", 0.0293, 0.3267, 0.6192], ["Si", 0.5727, 0.3278, 0.5641], ["Si", 0.2459, 0.3547, 0.6707], ["O", 0.487, 0.2815, 0.82], ["O", 0.5148, 0.8354, 0.7371], ["Si", 0.7442, 0.9909, 0.9164], ["N", 0.9377, 0.0016, 0.4856], ["Si", 0.7656, 0.6506, 0.7036], ["O", 0.2298, 0.6917, 0.6627], ["O", 0.4555, 0.1236, 0.4747], ["Si", 0.3216, 0.5998, 0.6842], ["O", 0.036, 0.618, 0.8525], ["Si", 0.031, 0.9932, 0.7283], ["O", 0.715, 0.5746, 0.8704], ["O", 0.855, 0.1154, 0.5544], ["O", 0.6739, 0.1329, 0.4576], ["Si", 0.6492, 0.7216, 0.5014], ["O", 0.1387, 0.6237, 0.9903], ["Si", 0.0418, 0.4991, 0.5759], ["O", 0.2823, 0.6136, 0.872], ["O", 0.2727, 0.7507, 0.4875], ["O", 0.9254, 0.275, 0.7561], ["O", 0.3336, 0.8468, 0.9897], ["O", 0.6171, 0.627, 0.5364], ["O", 0.3001, 0.2509, 0.6427], ["O", 0.0378, 0.0056, 0.5928], ["Si", 0.5235, 0.9178, 0.5337], ["O", 0.227, 0.3027, 0.4945], ["O", 0.8736, 0.2408, 0.4817], ["O", 0.5618, 0.6545, 0.6131], ["O", 0.6313, 0.1007, 0.9923], ["O", 0.3195, 0.8845, 0.778], ["O", 0.1309, 0.6952, 0.7804], ["O", 0.7346, 0.5214, 0.9533], ["Si", 0.7996, 0.2317, 0.7359], ["Si", 0.8926, 0.8506, 0.4969], ["O", 0.8836, 0.2097, 0.8442], ["Si", 0.9178, 0.0829, 0.5985], ["O", 0.0702, 0.1506, 0.8867], ["O", 0.6983, 0.9901, 0.706], ["O", 0.4292, 0.5655, 0.9204], ["Si", 0.0697, 0.8951, 0.5627], ["O", 0.6244, 0.9299, 0.9021], ["Si", 0.2795, 0.891, 0.5009], ["N", 0.4063, 0.9773, 0.9265], ["O", 0.0247, 0.6149, 0.6078], ["O", 0.0583, 0.5598, 0.5317], ["O", 0.4767, 0.2493, 0.5868], ["O", 0.2783, 0.3347, 0.7194], ["O", 0.0978, 0.1258, 0.7239], ["Si", 0.6307, 0.2579, 0.9201], ["O", 0.9433, 0.8549, 0.546], ["O", 0.3806, 0.0079, 0.7083], ["O", 0.1182, 0.8557, 0.8257], ["O", 0.6038, 0.3111, 0.9644], ["O", 0.6748, 0.4606, 0.7952], ["O", 0.7662, 0.7935, 0.513], ["O", 0.4697, 0.772, 0.8772], ["Si", 0.7859, 0.7682, 0.7859], ["N", 0.127, 0.5921, 0.447], ["N", 0.6343, 0.436, 0.5855], ["O", 0.9352, 0.9589, 0.6933], ["O", 0.1417, 0.4886, 0.9111], ["Si", 0.4018, 0.1063, 0.8972], ["N", 0.925, 0.4289, 0.6051], ["O", 0.1586, 0.9288, 0.5241], ["O", 0.8394, 0.8533, 0.444], ["O", 0.9076, 0.4845, 0.9028], ["Si", 0.7811, 0.1244, 0.859], ["O", 0.4553, 0.6514, 0.6891], ["O", 0.598, 0.2722, 0.5191], ["O", 0.653, 0.1298, 0.8386], ["O", 0.2909, 0.5614, 0.7315], ["O", 0.0845, 0.2246, 0.9613], ["Si", 0.0241, 0.1718, 0.7648], ["O", 0.7351, 0.9027, 0.7813], ["O", 0.3126, 0.4779, 0.6573], ["Si", 0.3433, 0.4351, 0.7481], ["Si", 0.518, 0.1379, 0.8182], ["Si", 0.2917, 0.4977, 0.9092], ["Si", 0.382, 0.9672, 0.6599], ["O", 0.3155, 0.4178, 0.7964], ["Si", 0.3578, 0.185, 0.604], ["Si", 0.0245, 0.6077, 0.487], ["O", 0.539, 0.7792, 0.9544], ["O", 0.2893, 0.4488, 0.9603], ["Si", 0.1505, 0.1413, 0.9282], ["O", 0.9893, 0.7444, 0.4836], ["O", 0.3076, 0.9511, 0.4554], ["Si", 0.035, 0.4964, 0.8791], ["O", 0.0569, 0.183, 0.5279], ["O", 0.2843, 0.1759, 0.9133], ["N", 0.527, 0.0424, 0.775], ["O", 0.9736, 0.1971, 0.6219], ["O", 0.511, 0.1967, 0.9056], ["O", 0.1065, 0.1319, 0.4425], ["Si", 0.9299, 0.1353, 0.5114], ["O", 0.1033, 0.356, 0.6617], ["O", 0.6994, 0.3294, 0.7293], ["O", 0.267, 0.1799, 0.5652], ["O", 0.6756, 0.6919, 0.8049], ["O", 0.5999, 0.039, 0.5293], ["O", 0.8307, 0.7133, 0.7423], ["O", 0.5635, 0.8597, 0.5762], ["O", 0.8307, 0.1719, 0.692], ["O", 0.9045, 0.7638, 0.8139], ["O", 0.7423, 0.1334, 0.7664], ["Si", 0.0434, 0.7265, 0.8204], ["Si", 0.536, 0.7709, 0.6925], ["Si", 0.5032, 0.8599, 0.9152], ["N", 0.6563, 0.6502, 0.4547], ["Si", 0.6733, 0.0103, 0.756], ["O", 0.1224, 0.8892, 0.7386], ["O", 0.9282, 0.5115, 0.4672], ["O", 0.2515, 0.9145, 0.6487], ["Si", 0.6518, 0.581, 0.5828], ["O", 0.3557, 0.7542, 0.5974], ["O", 0.5469, 0.8252, 0.496], ["O", 0.7917, 0.9573, 0.9614]]}, "definitions": "The barrier for holes is the channel's valence edge less the insulator's, and that for electrons is the insulator's conduction edge less the channel's. By our own rule, the glass's valence edge passes over one filled level for every 20 anions, which in oxides usually puts it 0.2 to 0.7 eV under the highest, and with nitrogen can put it further. Its conduction edge passes over up to as many empty levels that are spread over fewer than ten atoms.", "notes_on_the_results": {"why_null": "Most of this design's stacks have no gap, so charge can cross their interfaces and pin the line-up. The mean barriers are left null, as are those of each stack with no gap."}, "run_times": ["r²SCAN and HSE06 on the channel's crystal in our DFT code (8 atoms): 227 s on 16 vCPUs (AMD EPYC).", "melt, quench and vibrations of the glass with PET-MAD, 6 runs (119 atoms): 1,652 to 2,579 s each on 4 vCPUs (AMD EPYC).", "r²SCAN relaxation of the glass in our DFT code, 6 runs (119 atoms): 101 to 241 s each on 16 vCPUs (AMD EPYC, Intel Xeon).", "levels of the glass in our DFT code, once with HSE06 and twice with dielectric-dependent PBE0, 6 runs (119 atoms): 208 to 285 s each on 16 vCPUs (AMD EPYC).", "melt and quench of the insulator on the channel with PET-MAD, 10 runs (243 atoms): 519 to 1,297 s each on 16 vCPUs (AMD EPYC, Intel Xeon).", "r²SCAN relaxation of the stack in our DFT code, 10 runs (243 atoms): 213 to 541 s each on 16 vCPUs (AMD EPYC, Intel Xeon)."]}